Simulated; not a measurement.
{"formula": "Li3Mn3VS8", "space_group": "R-3m", "property": "Bader charges", "method": {"name": "r²SCAN, with Bader's analysis of the density", "program": "our DFT code", "known_error": "In our tests on over 100 crystals, our DFT code's and VASP's mean charges of an element differed by 0.01 e in the median, and by about 0.3 e at most, in perchlorates, where our DFT code's match a calculation with all the electrons."}, "notes": ["Sites are numbered by element in the order of the structure's list, and are given only where an element's atoms differ by 0.05 e or more.", "A Bader charge is not an oxidation state: in a salt it's usually smaller, and in an alloy it also counts how the atoms share the space.", "Our own script averages the atoms' charges, and gives any maximum of the density on a bond between two like atoms of a non-metal or metalloid to those atoms.", "Electrons between the atoms, as in an electride, count as an atom's unless the density has a maximum there.", "The remaining notes are on the crystal's structure and ground state.", "Without a U, r²SCAN can turn an insulating sulfide or selenide with moments into a metal, as r²SCAN did GaV₄S₈ in our tests, though most such metals had no gap in HSE06 either.", "r²SCAN can give a metal moments that are too large, or that the real one lacks, and can choose the wrong order."], "caution": "The crystal's structure or ground state is in some doubt; see the notes after the results.", "structure": {"cell": {"a": 6.996, "c": 18.093}, "sites": [["Li", "9d", 0.5, 0, 0.5], ["Mn", "9e", 0.5, 0, 0], ["V", "3a", 0, 0, 0], ["S", "6c", 0, 0, 0.2553], ["S", "18h", 0.1672, 0.8328, 0.5934]], "relaxed_in": "r²SCAN", "starting_structure": "a calculated one from the Alexandria database"}, "values": {"mean_charges_e": {"Li": 0.9, "Mn": 1.36, "V": 1.6, "S": -1.05}, "charges_of_unlike_sites_e": {"S1": -1.14, "S2": -1.02}, "mean_basin_volumes_Å3": {"Li": 3.6, "Mn": 9.7, "V": 9.2, "S": 25.8}}, "ground_state": {"method": "r²SCAN", "program": "our DFT code", "energy_above_hull_meV_per_atom": 33, "magnetic_order": "ferromagnetic"}, "notes_on_the_results": {"notes": ["The remaining notes are on the crystal's structure and ground state.", "The V ions lie on a symmetry axis and, by a rough count from the net moment, may have their d level partly filled, and no run started from a Jahn–Teller distortion that alternates from ion to ion. So r²SCAN could have missed a gap that needs such a distortion, or an order of the orbitals or charges."]}, "run_times": {"this_property": ["Our DFT code, r²SCAN single point with Bader charges (15 atoms, 392 k-points, spin-polarised): 55 s on 16 vCPUs (Intel Xeon)."]}}